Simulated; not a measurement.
{"formula": "Mg2ZnBN3", "space_group": "P6_3/mmc", "property": "spin–orbit splittings at the band edges", "method": {"name": "r²SCAN with spin–orbit coupling", "program": "dft", "known_error": "In our tests on 11 semiconductors with no atom heavier than tellurium, r²SCAN's split-off energies were typically 5% under the measured ones (in Carrier and Wei, arXiv:cond-mat/0403409), while its gaps are usually too narrow, and its spin splittings have had only one test against measurement (Sakano et al., arXiv:1205.3005)."}, "notes": ["The bands, and so the gap, were made self-consistent with spin–orbit coupling, with no atom moved.", "The crystal has an inversion, which with time reversal keeps every level twofold, so no band's spins are split.", "The remaining notes are on the crystal's structure and ground state.", "The gap in r²SCAN is typically 20 to 30% too narrow, by our tests."], "values": {"r²SCAN_gap_without_the_coupling_eV": 1.25, "r²SCAN_gap_with_the_coupling_eV": 1.23, "valence_top_at": "Γ", "conduction_bottom_at": "Γ", "valence_spin_splitting_meV": 0, "valence_spin_splitting_coefficient_α_eV_Å": 0, "conduction_spin_splitting_meV": 0, "conduction_spin_splitting_coefficient_α_eV_Å": 0}, "structure": {"cell": {"a": 3.444, "c": 16.479}, "sites": [["Mg", "4f", "1/3", "2/3", 0.1228], ["Zn", "2b", 0, 0, 0.25], ["B", "2a", 0, 0, 0], ["N", "2c", "1/3", "2/3", 0.25], ["N", "4e", 0, 0, 0.0811]], "relaxed_in": "r²SCAN", "starting_structure": "a calculated one, made by putting other elements into a structure from the Materials Project or the Crystallography Open Database and relaxing it with the learned potential PET-OMat"}, "ground_state": {"method": "r²SCAN", "program": "dft", "energy_above_hull_meV_per_atom": 12, "magnetic_order": "none"}, "notes_on_the_results": {"notes": ["Without the coupling, neither edge is a threefold level that lies clear of the other bands, so no split-off energy is given."]}, "run_times": {"this_property": ["r²SCAN+SOC single point with band energies (14 atoms, 98 k-points, with a search for the band edges over many further k-points): 8 s on 16 vCPUs (AMD EPYC)."]}}